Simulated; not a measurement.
{"formula": "Ca3Ga2Ge2", "space_group": "Immm", "property": "electric field gradients and quadrupole couplings", "method": {"name": "r²SCAN", "program": "dft", "known_error": "In our tests on 74 crystals, 83 quadrupole couplings of various elements lay typically 10% from the measured ones, and within 25% four times in five, though small ones can be far off."}, "notes": ["The gradients are for atoms at rest. Vzz is the tensor's principal value of largest size. A coupling is the size of eQVzz/h, for the isotope's tabulated quadrupole moment Q (Stone, IAEA, INDC(NDS)-0833, 2021). A site's number counts its element's sites in the structure's order."], "caution": "Some of these results are doubtful; see the notes after them.", "values": {"sites": {"Ca1": {"Vzz_1e21_V_per_m2": -1.6, "asymmetry": 0.17, "isotope": "43Ca", "quadrupole_coupling_size_MHz": 1.58, "highest_NQR_line_MHz": 0.337}, "Ca2": {"Vzz_1e21_V_per_m2": 0.3, "asymmetry": 0.69, "isotope": "43Ca", "quadrupole_coupling_size_MHz": 0.3, "highest_NQR_line_MHz": 0.061}, "Ga": {"Vzz_1e21_V_per_m2": -3.04, "asymmetry": 0.5, "Vzz_axis": "along c (towards a neighbouring Ga)", "isotope": "69Ga", "quadrupole_coupling_size_MHz": 12.6, "highest_NQR_line_MHz": 6.53}, "Ge": {"Vzz_1e21_V_per_m2": -3.96, "asymmetry": 0.49, "isotope": "73Ge", "quadrupole_coupling_size_MHz": 18.7, "highest_NQR_line_MHz": 3.06}}}, "structure": {"cell": {"a": 4.078, "b": 4.516, "c": 18.233}, "sites": [["Ca", "2a", 0, 0, 0], ["Ca", "4j", 0.5, 0, 0.1837], ["Ga", "4i", 0, 0, 0.434], ["Ge", "4j", 0.5, 0, 0.3554]], "relaxed_in": "r²SCAN", "starting_structure": "a calculated one from the Alexandria database"}, "ground_state": {"method": "r²SCAN", "program": "dft", "energy_above_hull_meV_per_atom": 0, "magnetic_order": "none"}, "notes_on_the_results": {"notes": ["By Löwdin's projections, Ga's p orbital along the axis of Vzz holds 0.80 electrons, and the two across it 0.81 each on average. These counts move charge from anions to cations, so they compare only between sites with like neighbours, and to about 0.03 electron. In our tests an imbalance of under 0.2 electron followed the gradient poorly.", "At Ca1, Ca2 and Ge, a coarser mesh of k-points may change the gradient by up to a quarter, or by 0.04 × 10²¹ V/m² where it is small."]}, "run_times": {"this_property": ["r²SCAN single point with electric field gradients, 2 runs (7 atoms): 13 s (1,296 k-points) and 18 s (2,700 k-points) on 16 vCPUs (AMD EPYC).", "r²SCAN single point (7 atoms, 512 k-points): 24 s on 4 vCPUs (AMD EPYC).", "Together these used 9.9 vCPU-minutes."]}}